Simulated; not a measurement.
{"series": "Permittivity and gap: perovskite LaAlO₃, as a (hkl) film at −2% biaxial strain", "what_changes": "the film's plane", "about": "These values are gathered from the members' own records, and the series may have further members that aren't given here. A pair of members is compared in the methods that have both. The methods disagree on it if two put it in opposite orders, each by more than any stated margin, and it's otherwise too close to tell if one is within that margin. Signs are counted likewise. A percentage is null where the mean size is within the margin. Agreement between methods doesn't show that they're right.", "quantities": [{"quantity": "1000 over the static permittivity normal to the film", "methods_and_checks": ["DFT in VASP at 0 K, in small ordered cells, from structures that the learned potential PET-MAD proposed. Each functional has its own relaxations. A ferroelectric cell's permittivity is that of one frozen domain. So a dopant or strain that makes it more polar can lower it here, and yet raise it at room temperature, by bringing the Curie point nearer. No such permittivity has a check against measurements. Of the checks against measurements that bear on such cells, r²SCAN+rVV10 passed 2 and missed 1, as the members' records say."], "members": [{"member": "(001)", "r²SCAN+rVV10": 35.2, "PBEsol": 35.1, "LDA": 37.6}, {"member": "(110)", "r²SCAN+rVV10": 40.9, "PBEsol": 41.4, "LDA": 43.1}, {"member": "(111)", "note": "Its own record lists a doubt.", "r²SCAN+rVV10": 39.6, "PBEsol": 39.9, "LDA": 41.4}], "agreement": {"margin": 0.5, "all methods": {"on_each_member's_sign": {"agree": 3, "disagree": 0}, "on_each_pair's_order": {"agree": 3, "disagree": 0}}, "PBEsol against r²SCAN+rVV10": {"on_each_member's_sign": {"agree": 3, "disagree": 0}, "on_each_pair's_order": {"agree": 3, "disagree": 0}, "mean_difference": 0.233, "mean_absolute_difference_as_percent_of_the_mean_size": 0.8, "mean_absolute_difference_in_changes_between_members_as_percent_of_their_mean_size": 10.5}, "LDA against r²SCAN+rVV10": {"on_each_member's_sign": {"agree": 3, "disagree": 0}, "on_each_pair's_order": {"agree": 3, "disagree": 0}, "mean_difference": 2.13, "mean_absolute_difference_as_percent_of_the_mean_size": 5.5, "mean_absolute_difference_in_changes_between_members_as_percent_of_their_mean_size": 10.5}}}, {"quantity": "1000 over the mean static permittivity", "methods_and_checks": ["DFT in VASP at 0 K, in small ordered cells, from structures that the learned potential PET-MAD proposed. Each functional has its own relaxations. A ferroelectric cell's permittivity is that of one frozen domain. So a dopant or strain that makes it more polar can lower it here, and yet raise it at room temperature, by bringing the Curie point nearer. No such permittivity has a check against measurements. Of the checks against measurements that bear on such cells, r²SCAN+rVV10 passed 2 and missed 1, as the members' records say."], "members": [{"member": "(001)", "r²SCAN+rVV10": 42.0, "PBEsol": 40.8, "LDA": 43.5}, {"member": "(110)", "r²SCAN+rVV10": 43.6, "PBEsol": 42.5, "LDA": 44.8}, {"member": "(111)", "note": "Its own record lists a doubt.", "r²SCAN+rVV10": 43.0, "PBEsol": 42.2, "LDA": 44.2}], "agreement": {"margin": 0.5, "all methods": {"on_each_member's_sign": {"agree": 3, "disagree": 0}, "on_each_pair's_order": {"agree": 2, "disagree": 0, "too_close_to_tell": 1}}, "PBEsol against r²SCAN+rVV10": {"on_each_member's_sign": {"agree": 3, "disagree": 0}, "on_each_pair's_order": {"agree": 2, "disagree": 0, "too_close_to_tell": 1}, "mean_difference": -1.03, "mean_absolute_difference_as_percent_of_the_mean_size": 2.4, "mean_absolute_difference_in_changes_between_members_as_percent_of_their_mean_size": 25.0}, "LDA against r²SCAN+rVV10": {"on_each_member's_sign": {"agree": 3, "disagree": 0}, "on_each_pair's_order": {"agree": 3, "disagree": 0}, "mean_difference": 1.3, "mean_absolute_difference_as_percent_of_the_mean_size": 3.0, "mean_absolute_difference_in_changes_between_members_as_percent_of_their_mean_size": 18.8}}}, {"quantity": "the permittivity between fields of ±1 MV/cm normal to the film", "methods_and_checks": ["DFT in VASP at 0 K, in small ordered cells, from structures that the learned potential PET-MAD proposed. Each functional has its own relaxations. For such cells it has no check against measurements."], "members": [{"member": "(001)", "r²SCAN+rVV10": 28.5, "PBEsol": 28.5, "LDA": 26.7}, {"member": "(110)", "r²SCAN+rVV10": 24.5, "PBEsol": 24.2, "LDA": 23.3}, {"member": "(111)", "note": "Its own record lists a doubt.", "r²SCAN+rVV10": 25.3, "PBEsol": 25.1, "LDA": 24.2}], "agreement": {"margin": 0.8, "all methods": {"on_each_member's_sign": {"agree": 3, "disagree": 0}, "on_each_pair's_order": {"agree": 2, "disagree": 0, "too_close_to_tell": 1}}, "PBEsol against r²SCAN+rVV10": {"on_each_member's_sign": {"agree": 3, "disagree": 0}, "on_each_pair's_order": {"agree": 2, "disagree": 0, "too_close_to_tell": 1}, "mean_difference": -0.167, "mean_absolute_difference_as_percent_of_the_mean_size": 0.6, "mean_absolute_difference_in_changes_between_members_as_percent_of_their_mean_size": 7.5}, "LDA against r²SCAN+rVV10": {"on_each_member's_sign": {"agree": 3, "disagree": 0}, "on_each_pair's_order": {"agree": 2, "disagree": 0, "too_close_to_tell": 1}, "mean_difference": -1.37, "mean_absolute_difference_as_percent_of_the_mean_size": 5.2, "mean_absolute_difference_in_changes_between_members_as_percent_of_their_mean_size": 17.5}}}, {"quantity": "the gap, in eV", "methods_and_checks": ["DFT in VASP at 0 K, in small ordered cells, from structures that the learned potential PET-MAD proposed. Each functional has its own relaxations, but for the hybrids and any G₀W₀, which are on the r²SCAN+rVV10 structures. Of the checks against measurements that bear on such cells, HSE06 passed 1 and missed none, as the members' records say."], "members": [{"member": "(001)", "r²SCAN+rVV10": 3.66, "PBEsol": 3.15, "LDA": 3.16, "HSE06": 4.6, "dielectric-dependent hybrid": 4.99}, {"member": "(110)", "r²SCAN+rVV10": 4.05, "PBEsol": 3.58, "LDA": 3.55, "HSE06": 5.02, "dielectric-dependent hybrid": 5.4}, {"member": "(111)", "note": "Its own record lists a doubt.", "r²SCAN+rVV10": 4.16, "PBEsol": 3.68, "LDA": 3.64, "HSE06": 5.13, "dielectric-dependent hybrid": 5.51}], "agreement": {"margin": 0.02, "all methods": {"on_each_member's_sign": {"agree": 3, "disagree": 0}, "on_each_pair's_order": {"agree": 3, "disagree": 0}}, "PBEsol against r²SCAN+rVV10": {"on_each_member's_sign": {"agree": 3, "disagree": 0}, "on_each_pair's_order": {"agree": 3, "disagree": 0}, "mean_difference": -0.487, "mean_absolute_difference_as_percent_of_the_mean_size": 12.3, "mean_absolute_difference_in_changes_between_members_as_percent_of_their_mean_size": 8.0}, "LDA against r²SCAN+rVV10": {"on_each_member's_sign": {"agree": 3, "disagree": 0}, "on_each_pair's_order": {"agree": 3, "disagree": 0}, "mean_difference": -0.507, "mean_absolute_difference_as_percent_of_the_mean_size": 12.8, "mean_absolute_difference_in_changes_between_members_as_percent_of_their_mean_size": 4.0}, "HSE06 against r²SCAN+rVV10": {"on_each_member's_sign": {"agree": 3, "disagree": 0}, "on_each_pair's_order": {"agree": 3, "disagree": 0}, "mean_difference": 0.96, "mean_absolute_difference_as_percent_of_the_mean_size": 24.3, "mean_absolute_difference_in_changes_between_members_as_percent_of_their_mean_size": 6.0}, "dielectric-dependent hybrid against r²SCAN+rVV10": {"on_each_member's_sign": {"agree": 3, "disagree": 0}, "on_each_pair's_order": {"agree": 3, "disagree": 0}, "mean_difference": 1.34, "mean_absolute_difference_as_percent_of_the_mean_size": 34.0, "mean_absolute_difference_in_changes_between_members_as_percent_of_their_mean_size": 4.0}}}]}